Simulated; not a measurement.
{"formula": "RbPu2SbS8", "space_group": "Cm", "property": "band gap", "method": {"name": "HSE06, without phonons or spin–orbit coupling", "program": "dft", "known_error": "We have no test on such magnets, and in our tests on four magnetic dioxides of actinides HSE06 missed the measured gap by 0.3 eV on average."}, "notes": ["Spin–orbit coupling, which is left out, splits a partly filled f shell, and may change this gap markedly.", "Coordinates of k are in the reciprocal axes of the conventional cell.", "The remaining notes are on the crystal's structure and ground state.", "A partly filled 5f shell has several states in r²SCAN, and a calculation can end in one that is up to 0.1 eV per atom above the lowest, with another gap and another ranking of the magnetic orders.", "r²SCAN puts the filled 5f levels of plutonium too high and the empty ones too low, so the real gap may be much wider than r²SCAN's.", "r²SCAN+rVV10 can choose the wrong magnetic order, or give one to a crystal that really has none."], "caution": "The crystal's structure or ground state is in some doubt; see the notes after the results.", "values": {"band_gap_eV": 1.42, "gap_type": "direct", "valence_top_at": "Γ", "conduction_bottom_at": "Γ", "least_direct_gap_eV": 1.42, "band_gap_with_spin_orbit_eV": null}, "structure": {"cell": {"a": 7.946, "b": 11.151, "c": 7.124, "beta": 106.4}, "sites": [["Rb", "2a", 0, 0, 0], ["Pu", "4b", 0.1292, 0.2489, 0.533], ["Sb", "2a", 0.4553, 0, 0.8377], ["S", "2a", 0.1584, 0, 0.6098], ["S", "2a", 0.6412, 0, 0.6177], ["S", "4b", 0.3096, 0.3519, 0.2931], ["S", "4b", 0.3224, 0.1679, 0.2836], ["S", "4b", 0.446, 0.2378, 0.8013]], "relaxed_in": "r²SCAN+rVV10", "starting_structure": "a guess, made by putting other elements into another crystal's structure, and relaxing or resizing it with learned potentials"}, "ground_state": {"method": "r²SCAN+rVV10", "program": "dft", "energy_above_hull_meV_per_atom": 0, "band_gap_eV": 0.46, "band_gap_with_spin_orbit_eV": 0.45, "magnetic_order": "ferromagnetic", "kind_of_order_is_decided_in_this_method": false}, "notes_on_the_results": {"notes": ["Both edges belong to the majority spin.", "The valence bands are as high at the zone-boundary point k = (0, 0, 0.5), to within 0.01 eV.", "The conduction bands are as low at a point near k = (0.08, 0.81, 0.29), to within 0.01 eV.", "HSE06 with spin–orbit coupling isn't set up here for magnets. The change that the coupling makes in r²SCAN+rVV10 would leave a gap of 1.42 eV, but what it does to this partly filled shell there needn't hold in HSE06.", "The remaining notes are on the crystal's structure and ground state.", "The ground state's moments on plutonium are the spins alone, without the orbital moments that spin–orbit coupling brings. The real moments on plutonium, and their order, may be quite different, or they may vanish.", "The magnetic order is undecided, since the lowest states are too close to rank with confidence."]}, "run_times": {"this_property": ["HSE06 single point with band energies, 2 runs (12 atoms, 3×3×3 k-mesh, bands at 7 k-points, spin-polarised): 9.5 to 12 min each on 16 vCPUs (Intel Xeon).", "PBEsol+U single point, 2 runs (12 atoms, 8 k-points, spin-polarised): 18 s to 1.9 min each on 4 vCPUs (Intel Xeon).", "PBEsol+U search for the lowest filling of the orbitals (12 atoms, 8 k-points, spin-polarised, light settings): 2.9 min on 4 vCPUs (Intel Xeon).", "Together these used 6.1 vCPU-hours."]}}